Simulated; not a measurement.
{"formula": "CeGa2Al2", "space_group": "I4/mmm", "property": "a calculation that gave no result", "of": {"calculation": "small strains"}, "method": {"name": "small strains, for the crystal as relaxed in r²SCAN", "program": "The DFT code for the ground state"}, "notes": ["The remaining notes are on the crystal's structure and ground state.", "r²SCAN leaves the 4f electron of trivalent Ce at the Fermi level, which can make an insulator a metal. A partly filled 4f shell has several states in r²SCAN, and a calculation can end in one that is up to 0.1 eV per atom above the lowest.", "r²SCAN can give a metal moments that are too large, or that the real one lacks, and can choose the wrong order."], "caution": "The crystal's structure or ground state is in some doubt; see the notes after the results.", "structure": {"cell": {"a": 4.216, "c": 11.129}, "sites": [["Ce", "2a", 0, 0, 0], ["Ga", "4e", 0, 0, 0.3871], ["Al", "4d", 0, 0.5, 0.25]], "relaxed_in": "r²SCAN", "starting_structure": "a calculated one from the Materials Project"}, "ground_state": {"method": "r²SCAN", "program": "dft", "energy_above_hull_meV_per_atom": 0, "magnetic_order": "ferromagnetic", "kind_of_order_is_decided_in_this_method": false}, "notes_on_the_results": {"notes": ["A strained cell's electrons did not reach self-consistency.", "The remaining notes are on the crystal's structure and ground state.", "The magnetic order is undecided, since the lowest states are too close to rank with confidence.", "A distortion to a lower symmetry strains the crystal by up to 0.2%, which is averaged out in the structure that is given."]}, "run_times": {"this_calculation": ["r²SCAN relaxation in a fixed cell for the elastic constants, 4 runs (10 atoms, 1,372 k-points, spin-polarised): from 8.7 min (3 steps) to 16 min (4 steps) on 16 vCPUs (AMD EPYC), summing to 49 min.", "r²SCAN relaxation in a fixed cell for the elastic constants, with its SCF unconverged, 8 runs (10 atoms, 1,372 k-points, spin-polarised): 7.0 to 27 min each on 16 vCPUs (AMD EPYC), summing to 2.3 h.", "Together these used 50 vCPU-hours."]}}